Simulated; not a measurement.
{"formula": "La2ScIr4Ge3", "space_group": "P-4m2", "property": "plasma frequency and Fermi velocity", "method": {"name": "r²SCAN", "program": "The DFT code and BoltzTraP2 26.3.1", "known_error": "In our tests on 28 metals, its plasma frequencies missed the measured ones by 13% in the median and were mostly too high, most of all in the magnets Fe and FeSn, at 1.7 and 2.6 times the measured."}, "notes": ["BoltzTraP2 interpolated the bands from 115 irreducible k-points. The sums over the Fermi surface are at 300 K, without spin–orbit coupling. The plasma frequency is Drude's, unscreened. All electrons are taken to have one mean free path λ, which isn't calculated. Correlations that make electrons heavier are left out."], "values": {"plasma_frequency_eV": 3.33, "rms_fermi_velocity_1e5_m_per_s": 4.06, "resistivity_times_mean_free_path_1e-16_ohm_m2": 19.0, "lowest_plasma_frequency_eV": 2.97, "highest_plasma_frequency_eV": 3.49, "resistivity_times_mean_free_path_along_best_axis_1e-16_ohm_m2": 16.9, "resistivity_times_mean_free_path_along_worst_axis_1e-16_ohm_m2": 25.7}, "structure": {"cell": {"a": 4.191, "c": 10.948}, "sites": [["La", "2g", 0, 0.5, 0.259], ["Sc", "1a", 0, 0, 0], ["Ir", "1c", 0.5, 0.5, 0.5], ["Ir", "1d", 0, 0, 0.5], ["Ir", "2g", 0, 0.5, 0.8513], ["Ge", "1b", 0.5, 0.5, 0], ["Ge", "2g", 0, 0.5, 0.6227]], "relaxed_in": "r²SCAN", "starting_structure": "a calculated one from the Alexandria database"}, "ground_state": {"method": "r²SCAN", "program": "dft", "energy_above_hull_meV_per_atom": 18, "magnetic_order": "none"}, "notes_on_the_results": {"notes": ["The plasma frequency is 3.49 eV in the ab plane and 2.97 along c, with a root mean square of 3.33. On their own k-mesh, these sums have 0.49 states per eV and atom at the Fermi level.", "The resistivity times λ is 16.9 × 10⁻¹⁶ Ω m² in the ab plane and 25.7 along c, with a harmonic mean of 19.0."]}, "run_times": {"this_property": ["r²SCAN single point with band energies (10 atoms, 256 k-points, bands at 50 k-points): 23 s on 4 vCPUs (AMD EPYC).", "r²SCAN single point with band energies, 2 runs (10 atoms, 256 k-points): 14 s (bands at 115 k-points) and 30 s (bands at 320 k-points) on 16 vCPUs (AMD EPYC).", "BoltzTraP2, band interpolation and Boltzmann transport, 2 runs (10 atoms, 5 bands): 4 s (50 irreducible k-points) and 4 s (115 irreducible k-points) on 4 vCPUs (AMD EPYC).", "Together these used 14 vCPU-minutes."]}}